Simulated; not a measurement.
{"formula": "La2TiS5", "space_group": "Pnma", "property": "lattice thermal conductivity", "of": {"temperature_K": 600}, "method": {"name": "the phonons' Boltzmann equation with three-phonon, four-phonon and isotope scattering, and wave-like tunnelling between branches, on forces from r²SCAN", "program": "The DFT code, phono3py 4.13 and FourPhonon 1.3, with our own scripts for the force constants", "known_error": "In our test of r²SCAN near 300 K on 7 crystals with such strongly damped phonons, it was typically a factor of 1.4 from the measured value, and mostly too low."}, "notes": ["The crystal is taken as perfectly ordered, and any mixing of its elements on one kind of site, as in a solid solution, would usually lower the conductivity, and greatly if their masses differ widely.", "The conductivity is a mean over directions, for the perfect lattice as it is at 0 K, whether or not that survives to this temperature.", "The force constants were fitted to the forces in 46 randomly displaced supercells, with Born charges found by perturbation theory with r²SCAN.", "The strongest bonds set the cubic forces' share, which says little of a loosely held atom.", "The carriers' medians are weighted by the heat that each mode carries, and that of the free path needn't be the product of the other two. These medians follow whichever modes still carry the heat, so more scattering can raise them.", "Branches are counted from the lowest at each wavevector.", "The phonons' mesh has 175 wavevectors, and a listed mode's share of the heat is that of all its equivalent wavevectors together. The modes nearest Γ also stand for the longer waves that the mesh misses, so their shares, and those of the lowest frequencies, depend on the mesh.", "Tunnelling between branches is in the conductivity, and is left out of the shares of the heat and of the medians.", "An element's sites are numbered in the order in which the structure lists them.", "Wavevectors q are in the reciprocal axes of the conventional cell."], "caution": "Some of these results are doubtful; see the notes after them.", "structure": {"cell": {"a": 11.31, "b": 8.161, "c": 7.338}, "sites": [["La", "8d", 0.1696, 0.0017, 0.0733], ["Ti", "4c", 0.0096, 0.25, 0.5744], ["S", "4c", 0.0077, 0.25, 0.933], ["S", "4c", 0.1907, 0.25, 0.3771], ["S", "4c", 0.2988, 0.25, 0.859], ["S", "8d", 0.0633, 0.5304, 0.6775]], "relaxed_in": "r²SCAN", "starting_structure": "a calculated one from the Alexandria database"}, "values": {"conductivity_W_per_m_K": 1.2, "conductivity_by_axis_W_per_m_K": {"a": 0.99, "b": 1.6, "c": 1.0}, "isotopically_pure_conductivity_W_per_m_K": 1.2, "conductivity_in_100_nm_grains_W_per_m_K": 1.1, "conductivity_by_axis_within_one_100_nm_grain_W_per_m_K": {"a": 0.83, "b": 1.4, "c": 0.91}, "frequency_below_which_heat_is_carried_in_100_nm_grains_cm-1": {"50%": 56, "90%": 146}, "percent_of_heat_by_the_lowest_three_branches_in_100_nm_grains": 61, "lattice_thermal_diffusivity_mm2_per_s": 0.63, "isochoric_heat_capacity_MJ_per_m3_K": 1.91, "heat_carriers": {"median_free_path_nm": 12, "median_speed_km_per_s": 2.7, "median_lifetime_ps": 3.8, "percent_of_heat_capacity_that_carries_half_the_heat": 0.54}, "frequency_below_which_heat_is_carried_cm-1": {"50%": 51, "90%": 131}, "percent_of_heat_by_frequency_cm-1": {"0 to 25": 10, "25 to 50": 39, "50 to 75": 27, "75 to 100": 8, "100 to 125": 5, "125 to 150": 3, "150 to 175": 1, "175 to 200": 2, "200 to 225": 1, "over 225": 4}, "percent_of_heat_by_branch": {"1": 22, "2": 24, "3": 21, "4": 7, "5": 4, "6": 1, "7 to 96": 23}, "modes_that_carry_the_most_heat": [{"branch": 3, "at": "q = (1/5, 1/5, 0)", "equivalent_wavevectors": 4, "frequency_cm-1": 58, "speed_km_per_s": 5.3, "lifetime_ps": 5.2, "percent_of_heat": 4.1}, {"branch": 2, "at": "q = (1/5, 0, 0)", "equivalent_wavevectors": 2, "frequency_cm-1": 20, "speed_km_per_s": 3.3, "lifetime_ps": 29, "percent_of_heat": 3.9}, {"branch": 3, "at": "q = (0, 1/5, 0)", "equivalent_wavevectors": 2, "frequency_cm-1": 46, "speed_km_per_s": 5.4, "lifetime_ps": 7.2, "percent_of_heat": 3.9}, {"branch": 3, "at": "q = (0, 0, 1/7)", "equivalent_wavevectors": 2, "frequency_cm-1": 33, "speed_km_per_s": 5.0, "lifetime_ps": 8.9, "percent_of_heat": 3.0}, {"branch": 1, "at": "q = (0, 1/5, 0)", "equivalent_wavevectors": 2, "frequency_cm-1": 28, "speed_km_per_s": 3.3, "lifetime_ps": 15, "percent_of_heat": 2.9}, {"branch": 3, "at": "q = (1/5, 0, 0)", "equivalent_wavevectors": 2, "frequency_cm-1": 31, "speed_km_per_s": 4.9, "lifetime_ps": 9.8, "percent_of_heat": 2.9}, {"branch": 4, "at": "q = (1/5, 1/5, 1/7)", "equivalent_wavevectors": 8, "frequency_cm-1": 66, "speed_km_per_s": 4.6, "lifetime_ps": 2.5, "percent_of_heat": 2.5}, {"branch": 3, "at": "q = (0, 1/5, 1/7)", "equivalent_wavevectors": 4, "frequency_cm-1": 59, "speed_km_per_s": 5.1, "lifetime_ps": 3.0, "percent_of_heat": 2.1}], "heat_capacity_weighted_anharmonic_linewidth_percent_of_frequency": 4.3, "cubic_forces_at_classical_thermal_displacements_percent_of_harmonic": 21, "four_phonon_percent_of_heat_carrying_phonons_scattering": 9, "tunnelling_percent_of_conductivity": 28}, "ground_state": {"method": "r²SCAN", "program": "dft", "energy_above_hull_meV_per_atom": 17, "magnetic_order": "none"}, "notes_on_the_results": {"notes": ["The conductivity would be 7% higher without four-phonon scattering, and unchanged in the relaxation-time approximation.", "Our own correction for the longest sound waves, which phono3py's mesh samples poorly, gives 13% of the conductivity.", "The grains' walls are taken to scatter every phonon. The conductivity in grains includes 0.34 W/(m K) of tunnelling, which was calculated again with the walls' scattering added to the modes' widths. The values by axis within one grain include tunnelling.", "Tunnelling isn't calculated again for the mean values without four-phonon scattering and with one isotope of each element, but is held at 0.34 W/(m K).", "By the fitted force constants, the lowest optical mode at Γ is 58 cm⁻¹, moving the atoms mostly along c, with 85% of its kinetic energy on La and 15% on S; and the lowest mode of the waves that double the cell, at q = (1/2, 0, 0), is 37 cm⁻¹, moving the atoms mostly along c, with 65% of its kinetic energy on La and 28% on S (11% on S4). Under 40 cm⁻¹ the fit can be off by tens of cm⁻¹, and can hide a weak instability. A mode can be low because its atoms are heavy, so these shares needn't show which atom is held most loosely.", "At 600 K its phonons are strongly damped. Heat then also shifts their frequencies, which is left out, and can change the value by a third or more.", "A separate calculation of its harmonic spectrum, by frozen waves, found no imaginary mode at its own wavevectors.", "The remaining notes are on the crystal's structure and ground state.", "At its size, the gap in r²SCAN is typically 20 to 40% too narrow, by our tests, and can be under half the real one."]}, "run_times": {"this_property": ["Drawing of randomly displaced supercells: 2 s on 4 vCPUs (AMD EPYC).", "r²SCAN single point, 50 runs: from 22 s (96 atoms, 4 k-points) to 3.4 min (160 atoms, 2×2×2 k-mesh) on 16 vCPUs, summing to 42 min.", "r²SCAN DFPT permittivity and Born charges with their ground state (32 atoms, 36 k-points, further k-points of its own for the field's response): 2.7 min on 16 vCPUs (Intel Xeon).", "phono3py and FourPhonon, phonon Boltzmann transport with three-phonon scattering and randomly sampled four-phonon processes, after a fit of force constants to given forces (32 atoms, 175 three-phonon q-points): 6.3 min on 16 vCPUs (AMD EPYC).", "Together these used 14 vCPU-hours."]}}